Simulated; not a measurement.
{"formula": "Tl2CdZnF6", "space_group": "P4/mmm", "property": "relaxed structure and formation energy", "method": {"name": "r²SCAN", "program": "our DFT code", "known_error": "On oxides and halides in our tests, it missed measured formation enthalpies by 0.07 eV per atom and volumes by 1% on average. Its competing phases and elements may have used any of our builds. Put on one zero, their energies agreed within 0.13 meV per atom in nine of ten, but about one magnetic run in fifty ended in another state."}, "notes": ["A learned potential took the relaxation's first steps, and DFT finished it. No distortion of lower symmetry was looked for, except any that an order of spins or orbitals brings, so the crystal may be unstable against one.", "The values with spin–orbit coupling rest on a further run, with no atom moved. All the others leave it out. In our tests on six compounds, our DFT code and VASP differed by 0.01 eV per atom on average in the coupling's effect on the formation energy.", "The hull is built from a list of measured and predicted phases of these elements, in the same method. Most of those were relaxed by a learned potential and then loosely by DFT, which in a few left the potential's cell as it was.", "Without spin–orbit coupling, which lowers free atoms of Tl, Pb, Bi and Po, the cohesive energy is too high.", "A label such as F1 counts that element's sites, in the structure's order.", "The formation energy is relative to hcp Tl, hcp Cd, hcp Zn and F₂ molecules.", "Our list of phases has no other structure of this formula, so none was compared.", "Without spin–orbit coupling, the gap in r²SCAN of a halide of Tl or Pb is typically about 10% too narrow.", "With spin–orbit coupling a gap in r²SCAN is usually too narrow, so it needn't be nearer the real one than the gap without."], "structure": {"cell": {"a": 4.3, "c": 8.456}, "sites": [["Tl", "2g", 0, 0, 0.2637], ["Cd", "1c", 0.5, 0.5, 0], ["Zn", "1d", 0.5, 0.5, 0.5], ["F", "2e", 0, 0.5, 0.5], ["F", "2f", 0, 0.5, 0], ["F", "2h", 0.5, 0.5, 0.2702]], "relaxed_in": "r²SCAN", "before_relaxation": {"source": "a calculated one from the Alexandria database", "space_group": "P4/mmm", "cell": {"a": 4.381, "c": 8.623}, "sites": [["Tl", "2g", 0, 0, 0.2657], ["Cd", "1c", 0.5, 0.5, 0], ["Zn", "1d", 0.5, 0.5, 0.5], ["F", "2e", 0, 0.5, 0.5], ["F", "2f", 0, 0.5, 0], ["F", "2h", 0.5, 0.5, 0.2701]]}}, "values": {"formation_energy_eV_per_atom": -2.296, "energy_above_hull_meV_per_atom": 12, "cohesive_energy_eV_per_atom": 3.49, "band_gap_eV": 4.24, "gap_is_direct": false, "least_direct_gap_eV": 4.41, "density_g_per_cm3": 7.44, "volume_Å3_per_atom": 15.63, "magnetic_order": "none", "formation_energy_with_spin_orbit_eV_per_atom": -2.255, "band_gap_with_spin_orbit_eV": 4.07, "least_direct_gap_with_spin_orbit_eV": 4.25, "dimensions_of_bonding": 3, "is_polar": false, "nearest_neighbours_Å": {"Zn–F": 1.94, "Cd–F": 2.15, "Tl–F": 2.94}, "neighbours": {"Tl": "12 F (4 at 2.94, 4 at 3.04 and 4 at 3.10 Å) [TlF₁₂ cuboctahedron]", "Cd": "6 F (4 at 2.15 and 2 at 2.29 Å) [CdF₆ octahedron]", "Zn": "6 F (2 at 1.94 and 4 at 2.15 Å) [ZnF₆ octahedron, uneven bonds]", "F1": "2 Zn at 2.15 Å (180° apart) and 4 Tl at 2.94 Å", "F2": "2 Cd at 2.15 Å (180° apart) and 4 Tl at 3.10 Å", "F3": "1 Zn at 1.94 Å, 1 Cd at 2.29 Å (Zn–F–Cd 180°) and 4 Tl at 3.04 Å"}, "shortest_distances_of_other_pairs_Å": {"Tl–Zn": 3.64, "Tl–Cd": 3.77, "Tl–Tl": 4.0}, "lowest_mixture_of_other_formulas": [{"formula": "Tl3CdZn2F9", "space_group": "P-3m1", "share_of_atoms": 0.75, "formation_energy_eV_per_atom": -2.324, "structure_is_from": "Alexandria"}, {"formula": "TlCdF3", "space_group": "Pbam", "share_of_atoms": 0.25, "formation_energy_eV_per_atom": -2.26, "structure_is_from": "the Materials Project"}], "energy_above_that_mixture_meV_per_atom": 12}, "notes_on_the_results": {"notes": ["Through its 12 F, Tl shares faces with 6 Tl, 4 Cd and 4 Zn, and corners with 12 Tl. Through its 6 F, Cd shares faces with 8 Tl, and corners with 4 Cd (Cd–F–Cd 180°) and 2 Zn. Through its 6 F, Zn shares faces with 8 Tl, and corners with 2 Cd and 4 Zn (Zn–F–Zn 180°).", "No moments survive from a start with parallel spins.", "The band gap is indirect, from A to Γ. The least direct gap lies at Γ."]}, "run_times": {"relaxation_and_ground_state": ["The learned potential PET-MAD, first guess at the structure, which DFT may not use (10 atoms): 9 s on 4 vCPUs (AMD EPYC).", "Our DFT code, r²SCAN single point, 2 runs (10 atoms): 8 s (75 k-points) and 10 s (64 k-points, spin-polarised) on 4 vCPUs (Intel Xeon).", "Our DFT code, r²SCAN relaxation, 2 runs (10 atoms): 8 s (64 k-points, 5 steps) and 10 s (216 k-points, 2 steps) on 4 vCPUs (Intel Xeon).", "Our DFT code, r²SCAN single point with band energies, 2 runs (10 atoms, 64 k-points): 5 s (bands at 9 k-points) and 11 s (bands at 64 k-points) on 4 vCPUs (Intel Xeon).", "Our DFT code, r²SCAN+SOC single point with band energies (10 atoms, 75 k-points, bands at 10 k-points): 11 s on 4 vCPUs (Intel Xeon).", "Our DFT code, r²SCAN+SOC single point with band energies (10 atoms, 75 k-points, with a search for the band edges over many further k-points): 7 s on 16 vCPUs (Intel Xeon).", "Together these used 6.7 vCPU-minutes."]}}